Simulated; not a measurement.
{"formula": "ZnTa2O6", "space_group": "Pbcn", "property": "point defect", "of": {"defect": "O vacancy", "site": ["O", "8d", 0.2187, 0.4646, 0.5719]}, "method": {"name": "HSE06 supercell at one k-point, with the atoms held where r²SCAN left them after a search in PBEsol, and corrected for its size", "program": "VASP 6.6.1, with our DFT code for the band gap and the permittivities, and pydefect 0.10.1 for the correction", "known_error": "Seven anion vacancies' levels were 0.5 eV from measured ones on average."}, "notes": ["Charges from +2 to 0 were calculated, in a supercell of 144 atoms whose images lie 10.1 Å apart. There, at one mean-value k-point, away from Γ, VASP relaxed nine defect structures with PBEsol, and then, with r²SCAN, the best at each charge that the defect held. A relaxation stops, often at its first step in the second functional, once it is predicted to gain under 4 meV more in the first or 8 meV in the second, and that gain is counted. One that runs out of steps may have up to 50 meV left. The size correction (after Kumagai and Oba) uses a static permittivity of 27 to 52 by axis. Of three sites it is on the one that is lowest at a charge of +2, by 0.30 and 0.46 eV in PBEsol. Its other charges were started only there, and on another site its levels may differ.", "Only the nearest neighbours are listed, so longer bonds may be left out.", "In such a compound of Ta, HSE06's gap may be too wide as well as too narrow, and the levels' depths err with it.", "The remaining notes are on the crystal's structure and ground state.", "In a wide-gap oxide of Ti, V, Nb, Ta, Mo or W, the gap in r²SCAN is typically 0 to 15% below the measured edge of absorption, by our tests."], "caution": "Some of these results are doubtful; see the notes after them.", "values": {"host_band_gap_eV": 4.65, "stable_charges": [2, 0], "further_charges_may_be_stable": true, "transition_levels": [{"charges": "+2/0", "above_valence_band_eV": 3.58, "below_conduction_band_eV": 1.07}]}, "structure": {"cell": {"a": 4.707, "b": 17.119, "c": 5.059}, "sites": [["Zn", "4c", 0, 0.1022, 0.25], ["Ta", "4c", 0, 0.444, 0.25], ["Ta", "4c", 0, 0.7802, 0.25], ["O", "8d", 0.2187, 0.4646, 0.5719], ["O", "8d", 0.2299, 0.1286, 0.5987], ["O", "8d", 0.239, 0.2106, 0.0738]], "relaxed_in": "r²SCAN", "starting_structure": "a measured one from the Crystallography Open Database"}, "ground_state": {"method": "r²SCAN", "program": "our DFT code", "energy_above_hull_meV_per_atom": 0, "magnetic_order": "none"}, "notes_on_the_results": {"notes": ["VASP then ran HSE06 on four of the defect's structures and on the perfect cell, with the atoms held. Those are the states that were stable in r²SCAN or might become so, and the hybrid hasn't tested any other charge. The valence-band top is the perfect cell's highest level, moved by r²SCAN's step from its k-point to the true top, and the gap of 4.7 eV is HSE06's by our DFT code. These values leave out spin–orbit coupling, which narrows the ground state's gap by 0.09 eV.", "As the Fermi level rises through the gap, the defect's charge goes from +2 to 0. (+2/0) lies 3.58 eV above the valence-band top and 1.07 eV below the conduction-band bottom. It takes more than one electron at once (negative U), and there the charge +1 lies 0.42 eV higher. No negative state was found to be stable in the gap.", "Counting from the valence-band top, the study from r²SCAN's energies, in the same gap, has (+2/0) at 3.54 eV.", "At a charge of +2, its 2 nearest Ta (at first 1.96 to 2.08 Å away) move about 0.3 Å outwards, and its nearest Zn (at first 1.97 Å away) moves about 0.4 Å outwards. At a charge of 0, one Zn atom nearby moves 1.0 Å towards the site, and then has 3 O at 2.08 to 2.41 Å.", "No run was made at a negative charge, since the search stops where PBEsol shows no level of the defect's own for more electrons, so such a state isn't ruled out."]}, "run_times": {"this_property": ["Our DFT code, r²SCAN single point (36 atoms, 24 k-points): 17 s on 4 vCPUs (AMD EPYC).", "Our DFT code, HSE06 single point with band energies (36 atoms, 18 k-points, bands at 5 k-points): 3.6 min on 16 vCPUs (AMD EPYC).", "Our DFT code, r²SCAN single point with band energies (36 atoms, 50 k-points, bands at 4 k-points): 11 s on 16 vCPUs (AMD EPYC).", "Our DFT code, r²SCAN DFPT Γ-point phonons, permittivity and Born charges with their ground state (36 atoms, 24 k-points, further k-points of its own for the field's response): 2.3 min on 16 vCPUs (AMD EPYC).", "pydefect, finite-size charge corrections, 18 runs: 2 to 7 s each on 4 vCPUs, summing to 67 s.", "Its runs, timed or not, include those on the perfect crystal, and the semilocal search for the defect's structures."]}}